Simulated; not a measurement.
{"formula": "SrNi6In6", "space_group": "Immm", "property": "orbital make-up of the electronic states", "method": {"name": "r²SCAN, with Löwdin's projections of the states", "program": "our DFT code", "known_error": "In our tests on 61 crystals, our DFT code and VASP agreed within 0.05 eV on a centre and 1 point on a share nine times in ten, but another choice of orbitals often changes a share by 10 to 60% of itself, and typically moves a centre by 0.1 eV, or by 0.3 for an early metal's d and 0.7 for a metal's p."}, "notes": ["Our DFT code projects the states on free atoms' orbitals, made orthogonal by Löwdin's method, and our own script averages over energy, so counts and shares are approximate.", "A shell's centre is the mean energy of the middle 80% of its filled states, over all its element's atoms, and its marks are the means around their 10% and 90% points. Its count includes its share of the bonds, so a formally empty shell has one too.", "Energies are from the Fermi level, and states are counted down to −12 eV, or −17 for In 5s and In 5p. A shell may have gaps between its marks, so its centre is a mean and needn't be a level. Weight in a distant band can pull a mark far out, and the centre too.", "Densities of states are of both spins, and are converged to about 5%, except beside narrow peaks and in dips. Those at the Fermi level are averaged over about 0.1 eV, so beside a steep edge they take in its tail.", "The rest of the states lies in shells that aren't named, such as most elements' outer s, or in no orbital, as between the atoms. Most metals' empty p shells aren't projected on, so their neighbours' counts and shares take in part of that weight.", "The empty d shell of Sr is projected on for the shares, and not for the counts.", "The d shell of Sr is wide enough to take in part of the neighbours' states, so its weight at the Fermi level can be too high.", "These states are calculated without spin–orbit coupling, which would split In 5p."], "values": {"filled_shells": {"Ni 3d": {"electrons_per_atom": 8.9, "centre_eV": -1.65, "lower_mark_eV": -2.9, "upper_mark_eV": -0.8}, "In 5s": {"electrons_per_atom": 1.2, "centre_eV": -5.76, "lower_mark_eV": -9.0, "upper_mark_eV": -2.0}, "In 5p": {"electrons_per_atom": 2.3, "centre_eV": -3.39, "lower_mark_eV": -7.5, "upper_mark_eV": -0.7}}, "states_at_the_fermi_level_per_eV_per_atom": 0.58, "mean_states_per_eV_per_atom_in_ranges_from_the_fermi_level": {"−1.5 to 0 eV": 1.39, "−0.3 to 0 eV": 0.52, "0 to 0.3 eV": 0.68, "0 to 1.5 eV": 0.41}, "shares_at_the_fermi_level_percent": {"Ni 3d": 55, "In 5p": 31, "Sr 4d": 6, "In 5s": 4, "the rest": 5}, "states_at_the_fermi_level_per_eV_per_atom_of_its_element": {"Sr 4d": 0.45, "Ni 3d": 0.69, "In 5s": 0.044, "In 5p": 0.38}}, "structure": {"cell": {"a": 5.299, "b": 8.96, "c": 9.204}, "sites": [["Sr", "2a", 0, 0, 0], ["Ni", "4h", 0, 0.2596, 0.5], ["Ni", "8k", 0.25, 0.25, 0.25], ["In", "4g", 0, 0.3334, 0], ["In", "4i", 0, 0, 0.3435], ["In", "4j", 0.5, 0, 0.1825]], "relaxed_in": "r²SCAN", "starting_structure": "a calculated one from the Alexandria database"}, "ground_state": {"method": "r²SCAN", "program": "our DFT code", "energy_above_hull_meV_per_atom": 96, "magnetic_order": "none"}, "notes_on_the_results": {"notes": ["Within 1.5 eV of the Fermi level the density of states, per eV and atom and averaged over about 0.1 eV, is highest (3.22) at −1.00 eV. It stays above half of that from −2.33 to −0.83 eV, which reaches beyond those 1.5 eV. Within 1.5 eV of the Fermi level it is lowest (0.27) at +1.45 eV."]}, "run_times": {"this_property": ["Our DFT code, r²SCAN single point with density of states, 2 runs (13 atoms, 8×8×8 k-mesh, 14×14×14 k-mesh for the density of states): 57 to 69 s each on 16 vCPUs (AMD EPYC).", "Of these, the runs added for the analysis of the shells (methods run: r²SCAN) used 18 vCPU-minutes.", "Of these, the runs added for the analysis of the Fermi level (methods run: r²SCAN) used 15 vCPU-minutes.", "A calculation may also rest on runs that weren't added for it."]}}